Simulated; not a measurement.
{"formula": "TiTaB4", "space_group": "P6/mmm", "property": "plasma frequency and Fermi velocity", "method": {"name": "r²SCAN", "program": "The DFT code and BoltzTraP2 26.3.1", "known_error": "In our tests on 28 metals, its plasma frequencies missed the measured ones by 13% in the median and were mostly too high, most of all in the magnets Fe and FeSn, at 1.7 and 2.6 times the measured."}, "notes": ["BoltzTraP2 interpolated the bands from 288 irreducible k-points. The sums over the Fermi surface are at 300 K, without spin–orbit coupling. The plasma frequency is Drude's, unscreened. All electrons are taken to have one mean free path λ, which isn't calculated. Correlations that make electrons heavier are left out."], "structure": {"cell": {"a": 3.06, "c": 6.511}, "sites": [["Ti", "1a", 0, 0, 0], ["Ta", "1b", 0, 0, 0.5], ["B", "4h", "1/3", "2/3", 0.2432]], "relaxed_in": "r²SCAN", "starting_structure": "a calculated one from the Materials Project"}, "values": {"plasma_frequency_eV": 7.12, "rms_fermi_velocity_1e5_m_per_s": 8.71, "resistivity_times_mean_free_path_1e-16_ohm_m2": 8.61, "lowest_plasma_frequency_eV": 7.11, "highest_plasma_frequency_eV": 7.16, "resistivity_times_mean_free_path_along_best_axis_1e-16_ohm_m2": 8.55, "resistivity_times_mean_free_path_along_worst_axis_1e-16_ohm_m2": 8.64}, "ground_state": {"method": "r²SCAN", "program": "dft", "energy_above_hull_meV_per_atom": 11, "magnetic_order": "none"}, "notes_on_the_results": {"notes": ["The plasma frequency is 7.11 eV in the ab plane and 7.16 along c, with a root mean square of 7.12. On their own k-mesh, these sums have 0.23 states per eV and atom at the Fermi level.", "The resistivity times λ is 8.64 × 10⁻¹⁶ Ω m² in the ab plane and 8.55 along c, with a harmonic mean of 8.61.", "The remaining notes are on the crystal's structure and ground state.", "Another structure of this formula, one from Alexandria in space group Immm, lies 7 meV per atom below the crystal."]}, "run_times": {"this_property": ["r²SCAN single point with band energies, 3 runs (6 atoms, 1,014 k-points): from 7 s (bands at 108 k-points) to 9 s (bands at 320 k-points) on 4 vCPUs (AMD EPYC), summing to 24 s.", "BoltzTraP2, band interpolation and Boltzmann transport, 2 runs (6 atoms): 9 s (5 bands, 288 irreducible k-points) and 10 s (4 bands, 108 irreducible k-points) on 4 vCPUs (AMD EPYC).", "Together these used 2.9 vCPU-minutes."]}}